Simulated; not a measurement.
{"formula": "Cu2SiTe3", "space_group": "Cc", "property": "point defect", "of": {"defect": "Mn on Cu's site", "site": ["Cu", "4a", 0.0127, 0.2534, 0.5045]}, "method": {"name": "HSE06 supercell at one k-point, with the atoms held where r²SCAN+rVV10 left them after a search in PBEsol, and corrected for its size", "program": "VASP 6.6.1, with our DFT code for the band gap and the permittivities, and pydefect 0.10.1 for the correction", "known_error": "Twelve levels of V to Ni in five semiconductors, none an oxide or halide, lay 0.2 eV too near the valence band on average and up to 0.75."}, "notes": ["Charges from +4 to −2 were calculated, in a supercell of 48 atoms whose images lie 11.0 Å apart. There, at one mean-value k-point, away from Γ, VASP relaxed 39 defect structures with PBEsol, and then, with r²SCAN+rVV10, the best at each charge that the defect held. A relaxation stops, often at its first step in the second functional, once it is predicted to gain under 4 meV more in the first or 8 meV in the second, and that gain is counted. One that runs out of steps may have up to 50 meV left. The size correction (after Kumagai and Oba) uses a static permittivity of 11.8 to 14.0 by axis, from our DFT code's perturbation theory with r²SCAN. That functional gives this crystal a direct gap of only 0.52 eV, so the permittivity is a rough one, from a coarse k-mesh that avoids the points of high symmetry. Of two sites it is on the one that is lowest at a charge of +4, by 0.05 eV in PBEsol. Its other charges were started only there, and on another site its levels may differ.", "Where Mn has a partly filled d or f shell, its levels are less sure, since its structures and spins come from semilocal functionals, and a hybrid too can misplace such a shell.", "Only the nearest neighbours are listed, so longer bonds may be left out.", "The remaining notes are on the crystal's structure and ground state.", "The ground state's two gaps alone don't show whether spin–orbit coupling has inverted the bands.", "r²SCAN+rVV10 puts Cu's and Ag's filled d levels too high, so such a compound's gap is typically 0.6 to 1.1 eV too narrow, and can close.", "With spin–orbit coupling a gap in r²SCAN+rVV10 is usually too narrow, unless the bands are inverted, so it needn't be nearer the real one than the gap without."], "caution": "Some of these results are doubtful; see the notes after them.", "values": {"host_band_gap_eV": 0.87, "stable_charges": [1, 0], "further_charges_may_be_stable": true, "transition_levels": [{"charges": "+1/0", "above_valence_band_eV": null, "below_conduction_band_eV": null}]}, "structure": {"cell": {"a": 7.191, "b": 12.532, "c": 7.208, "beta": 108.97}, "sites": [["Cu", "4a", 0, 0.0851, 0], ["Cu", "4a", 0.0127, 0.2534, 0.5045], ["Si", "4a", 0.0219, 0.415, 0.0201], ["Te", "4a", 0.3799, 0.084, 0.1345], ["Te", "4a", 0.3858, 0.2481, 0.6329], ["Te", "4a", 0.391, 0.4151, 0.1265]], "relaxed_in": "r²SCAN+rVV10", "starting_structure": "a calculated one from the Materials Project"}, "ground_state": {"method": "r²SCAN+rVV10", "program": "our DFT code", "energy_above_hull_meV_per_atom": 21, "magnetic_order": "none"}, "notes_on_the_results": {"notes": ["VASP then ran HSE06 on four of the defect's structures and on the perfect cell, with the atoms held. Those are the states that were stable in r²SCAN or might become so, with any other spin that lay lowest in PBEsol but that neither of the two could hold, and the hybrid hasn't tested any other charge. The valence-band top is the perfect cell's highest level, moved by r²SCAN's step from its k-point to the true top, and the gap of 0.9 eV is HSE06's by our DFT code. These values leave out spin–orbit coupling, which narrows the ground state's gap by 0.15 eV.", "As the Fermi level rises through the gap, the defect's charge goes from +1 to 0. (+1/0) isn't settled: at a charge of 0, a further electron may well be held like the one before it, but this method can't show by how much. It isn't known whether the defect can turn negative.", "Counting from the valence-band top, the study from r²SCAN+rVV10's energies, in the same gap, has (+1/0) at 0.75 eV.", "At a charge of +1, with five unpaired electrons and 97% of the atoms' spin on one Mn, it has 4 Te at 2.66 to 2.73 Å, where Cu had 4 Te at 2.54 Å.", "In HSE06 some of the charge is in a band at a charge of +2, so that state is left out.", "These further numbers aren't settled. By HSE06's own states, at +2, +1, 0 and −1, (+1/0) lies 0.01 eV inside the conduction band.", "The remaining notes are on the crystal's structure and ground state.", "Only estimates put some other structures of this formula higher, so one may still be lower. They rest on stored DFT results in our DFT code's r²SCAN, shifted by a fit to the scale of our DFT code's r²SCAN+rVV10. Only the shift depends on structures that a learned potential relaxed."]}, "run_times": {"this_property": ["Our DFT code, r²SCAN single point (12 atoms, 36 k-points): 15 s on 4 vCPUs (Intel Xeon 6975P-C).", "Our DFT code, r²SCAN single point (12 atoms, 135 k-points): 18 s on 16 vCPUs (AMD EPYC).", "Our DFT code, r²SCAN single point with band energies (12 atoms, 80 k-points, bands at 146 k-points): 3 s on one H100 GPU.", "Our DFT code, r²SCAN single point with band energies (12 atoms, 80 k-points, bands at 37 k-points): 42 s on 4 vCPUs (Intel Xeon Platinum 8488C).", "Our DFT code, r²SCAN single point with band energies (12 atoms, 80 k-points, bands at 15 k-points): 9 s on 16 vCPUs (AMD EPYC).", "Our DFT code, HSE06 single point with band energies (12 atoms, 60 k-points, bands at 4 k-points): 4.3 min on 16 vCPUs (AMD EPYC).", "Our DFT code, HSE06 single point (12 atoms, 60 k-points): 3.3 min on 16 vCPUs (AMD EPYC).", "Our DFT code, r²SCAN single point with band energies (12 atoms, 4×4×4 k-mesh, bands at 4 k-points): 17 s on 4 vCPUs (Intel Xeon 6975P-C).", "Our DFT code, r²SCAN DFPT permittivity and Born charges with their ground state (12 atoms, 3×3×3 k-mesh): 14 min on 4 vCPUs (Intel Xeon 6975P-C).", "Our DFT code, r²SCAN DFPT Γ-point phonons with their ground state (12 atoms, 3×3×3 k-mesh): 40 min on 16 vCPUs (Intel Xeon).", "pydefect, finite-size charge corrections, 40 runs: 1 to 5 s each on 4 vCPUs, summing to 88 s.", "Its runs, timed or not, include those on the perfect crystal, and the semilocal search for the defect's structures."]}}